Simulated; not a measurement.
{"reaction": "Cu(NEtMe) → Cu + NEtMe", "what": "Loss of NEtMe from (ethylmethylamido)copper as a radical, in the gas", "ligands": {"NEtMe": "ethylmethylamido"}, "about": "Each species is calculated as one uncharged molecule in vacuum, in its lowest form found, whatever its form in a real solid, liquid or vapour. Molecules are chosen to fill series, and some have never been made.", "series": ["Loss of NEtMe from M(NEtMe) as a radical, in the gas", "Loss of X from CuX as a radical, in the gas"], "method": {"program": "The DFT code, in Gaussian basis sets, with all electrons and scalar relativity (X2C).", "structures": "Shapes, conformers and spins were searched with the learned potential OrbMol-v2. The lowest few of each spin were then relaxed in PBE0-D3(BJ), which also gave the harmonic vibrations. That used x2c-TZVPPall on C and H, and the energies' basis on other atoms.", "energies": "Single points on those structures, each with a search for lower electronic states, in x2c-TZVPPall (quadruple zeta from K on) with added diffuse functions, and with no counterpoise correction. Open shells are unrestricted, and so is a singlet where that lowers it. Each species has the spin that is lowest in ωB97M-V, which is the main method. ωB97M(2) is a double hybrid. Its second-order term can fail badly for a partly filled d shell, above all in the first row.", "CCSD(T)": "On restricted Hartree–Fock orbitals, in x2c-TZVPPall, plus MP2's change on going to x2c-QZVPPall with added diffuse functions. Hf to Hg instead have cc-pwCVTZ-PP and cc-pwCVQZ-PP, with core potentials. The valence is correlated, with any shells just under it, and the rest is frozen. It isn't extrapolated to a complete basis. Where CCSD(T)'s reference wasn't Hartree–Fock's lowest determinant, both runs of MP2 kept that reference, by maximum overlap. ", "thermal_terms": "An ideal gas at 1 bar, of rigid rotors with PBE0-D3(BJ)'s unscaled harmonic vibrations. The entropy of modes under about 100 cm⁻¹ is damped by Grimme's formula. Only one conformer counts, so entropies and free energies of floppy molecules are rough. All the methods share these terms, and the spin–orbit shift.", "charges_and_bond_orders": "Intrinsic charges and spin populations come from the DFT code's own form of intrinsic atomic orbitals, and bond orders are Wiberg–Mayer indices in similar orbitals.", "spin_orbit_coupling": "Only degenerate radicals' first-order lowering is counted, from their PBE0 orbitals, or for a free atom from the DFT code's built-in PBE atom."}, "check_against_measurements": "This reaction counts as unchecked, as the check had too few cases like it. On 30 measured transition metals' bond enthalpies (nearly all to F, Cl or methyl, and none of them to Zr or Hf), ωB97M-V is off by a mean of 18 kJ/mol (4.8%), and passes the marks that were set beforehand.", "check_of_the_search": "Of 139 random reactions that were searched again, with 2.5 times the effort and other random starts, 0 of 263 species and 2 of 32 saddles came out over 4 kJ/mol lower. The largest fall in a barrier was 41 kJ/mol (13%). The reaction enthalpies moved by a mean of 0.1 kJ/mol (0.04%). That leaves out 1 whose repeat hadn't ended.", "doubts": ["Some of these results are doubtful; see the notes after them."], "products_less_reactants": {"enthalpy_at_298_K_kJ_per_mol": {"ωB97M-V": 189.0, "PBE0-D3(BJ)": 173.1, "r²SCAN-D4": 194.3, "ωB97M(2)": 204.2, "CCSD(T)": 213.1}, "agreement": "The 5 values agree on its sign. They span 40 kJ/mol, or 21% of ωB97M-V's.", "its_parts_kJ_per_mol": {"ωB97M-V electronic energy": 193.7, "spin–orbit shift": 0.0, "PBE0-D3(BJ) zero-point energy": -8.3, "heating to 298 K": 3.6}, "PBE0-D3(BJ)_entropy_at_298_K_J_per_mol_K": 130, "ωB97M-V_Gibbs_energy_at_1_bar_kJ_per_mol": {"298 K": 150, "500 K": 124, "700 K": 99}, "D3(BJ)_dispersion's_part_of_PBE0's_value_kJ_per_mol": 8.3}, "the_broken_bond_in_PBE0-D3(BJ)": {"ligand": "NEtMe", "distances_Å": {"Cu–N": 1.815}, "bond_order": 0.77, "relaxed_force_constant_N_per_m": 243, "ligand's_intrinsic_charge_e": -0.46, "ligand's_Bader_charge_e": -0.42, "electronic_energy_to_part_the_unrelaxed_fragments_kJ_per_mol": 180, "their_relaxation_afterwards_kJ_per_mol": {"the rest": 0, "the ligand": -3}}, "ceilings_on_the_rate": {"method": "A rough ceiling, as no path was searched: the equilibrium constant, times the rate at which the two products would rejoin if every collision of hard spheres 5 Å across did so, and at most kT/h. A barrier to rejoining, a change of spin or the need to line up makes the real rate lower, perhaps by powers of ten. It's the forward rate alone, in the high-pressure limit, so a small molecule at a reactor's pressure can be far slower, and a surface far faster. The rates aren't checked against measurements, and an error of 10 kJ/mol changes one 8-fold at 300 °C. The methods share their entropies, whose error can be tenfold too, and isn't in the spread.", "200 °C": {"log10_of_the_rate_per_s": {"ωB97M-V": -4.3, "PBE0-D3(BJ)": -2.5, "r²SCAN-D4": -4.8, "ωB97M(2)": -5.9, "CCSD(T)": -6.9}, "spread_across_methods_in_powers_of_ten": 4.4, "in_ωB97M-V": {"set_by": "the products' parting", "ΔH_kJ_per_mol": 189, "log10_of_the_prefactor_of_exp(−ΔH/RT)_per_s": 16.6}}, "300 °C": {"log10_of_the_rate_per_s": {"ωB97M-V": -0.7, "PBE0-D3(BJ)": 0.8, "r²SCAN-D4": -1.2, "ωB97M(2)": -2.1, "CCSD(T)": -2.9}, "spread_across_methods_in_powers_of_ten": 3.7, "in_ωB97M-V": {"set_by": "the products' parting", "ΔH_kJ_per_mol": 189, "log10_of_the_prefactor_of_exp(−ΔH/RT)_per_s": 16.6}}, "400 °C": {"log10_of_the_rate_per_s": {"ωB97M-V": 1.8, "PBE0-D3(BJ)": 3.1, "r²SCAN-D4": 1.4, "ωB97M(2)": 0.7, "CCSD(T)": 0.0}, "spread_across_methods_in_powers_of_ten": 3.1, "in_ωB97M-V": {"set_by": "the products' parting", "ΔH_kJ_per_mol": 189, "log10_of_the_prefactor_of_exp(−ΔH/RT)_per_s": 16.5}}}, "species": [{"species": "Cu(NEtMe)", "name": "(ethylmethylamido)copper", "formula": "C3H8CuN", "spin": "singlet", "spins_tried": ["singlet", "triplet"], "starts_relaxed": {"by the learned potential": 30, "by DFT, until clearly higher": 3}, "in_PBE0-D3(BJ)": {"bonds_to_the_centre": [{"ligand": "NEtMe", "count": 1, "distances_Å": {"Cu–N": 1.815}, "bond_order": 0.77, "relaxed_force_constant_N_per_m": 243, "ligand's_intrinsic_charge_e": -0.46}], "centre's_charge_e": {"intrinsic": 0.46, "Bader": 0.42}, "dipole_moment_D": 2.21, "highest_filled_level_eV": -5.17, "orbital_gap_eV": 3.01, "zero_point_energy_kJ_per_mol": 286.0, "entropy_at_298_K_J_per_mol_K": 350, "strongest_harmonic_infrared_bands_[cm⁻¹,km/mol]": [[2917, 115], [2937, 126], [2952, 81], [2981, 60], [3098, 64]], "atoms_Å": "Cu 0.000 0.000 0.000; C -2.556 -1.690 -0.169; C -2.220 -0.892 -1.410; N -1.397 0.257 -1.131; C -1.125 1.008 -2.333; H -1.653 -2.131 0.269; H -3.019 -1.049 0.584; H -3.244 -2.506 -0.400; H -3.160 -0.525 -1.856; H -1.777 -1.561 -2.170; H -0.521 1.890 -2.114; H -2.074 1.362 -2.766; H -0.614 0.434 -3.124"}}, {"species": "Cu", "name": "copper atom", "formula": "Cu", "spin": "doublet", "⟨S²⟩_in_ωB97M-V": 0.75, "in_PBE0-D3(BJ)": {"centre's_intrinsic_spin_population": 1.0, "dipole_moment_D": 0.0, "highest_filled_level_eV": -5.53, "orbital_gap_eV": 2.73, "zero_point_energy_kJ_per_mol": 0.0, "entropy_at_298_K_J_per_mol_K": 166, "atoms_Å": "Cu 0.000 0.000 0.000"}}, {"species": "NEtMe", "name": "ethylmethylaminyl radical", "formula": "C3H8N", "smiles": "CC[N]C", "spin": "doublet", "⟨S²⟩_in_ωB97M-V": 0.754}], "notes_on_the_results": {"doubts": ["The DFT code warned of Cu in CCSD(T) (reference not lowest), so that method's value is less sure."]}, "run_times": ["search over shapes, conformers and spins, with the learned potential OrbMol-v2, 2 runs (12 to 13 atoms): 22 to 33 s each on 4 vCPUs (AMD EPYC, Intel Xeon).", "PBE0-D3(BJ) relaxations and vibrations, in the DFT code, 3 runs (1 to 13 atoms): 16 to 278 s each on 4 vCPUs (AMD EPYC).", "single points in four functionals, with PBE0's charges and bond orders, in the DFT code, 3 runs (1 to 13 atoms): 23 to 525 s each on 4 vCPUs (AMD EPYC).", "CCSD(T) in a triple-zeta basis, and MP2 in a quadruple-zeta one, in the DFT code (13 atoms): 106 s on 16 vCPUs (AMD EPYC).", "CCSD(T) in a triple-zeta basis, and MP2 in a quadruple-zeta one, in the DFT code, 2 runs (1 atoms): 8 to 10 s each on 4 vCPUs (AMD EPYC).", "CCSD(T) in a triple-zeta basis, and MP2 in a quadruple-zeta one, in the DFT code (12 atoms): 94 s on 8 vCPUs (AMD EPYC).", "PBE0-D3(BJ) single points of the two unrelaxed fragments, in the DFT code (1 atoms): 12 s on 4 vCPUs (AMD EPYC)."]}